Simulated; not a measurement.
{"formula": "ZrNi5", "space_group": "F-43m", "property": "relaxed structure and ground state", "method": {"name": "LDA", "program": "dft", "in_general": "The crystal is relaxed with density functional theory in a plane-wave PAW code, using LDA, the local density approximation, with spin. DFT starts from a learned potential's guess (PET-MAD or PET-OMat) where that lies near the starting structure, and from the starting structure too where the guess goes far. A few collinear magnetic orders are tried wherever a moment survives, and the relaxation keeps the starting symmetry unless such an order lowers it. All this is at 0 K, for perfectly ordered crystals, without zero-point energy, spin–orbit coupling, a Hubbard U or long-range dispersion forces.", "caveats": ["Its PAW files were made for PBE, and in tests two programs' LDA formation energies typically differed by 0.01 eV per atom, and by 0.02 in oxides."]}, "values": {"volume_Å3_per_atom": 11.65, "density_g_per_cm3": 9.14, "formation_energy_eV_per_atom": -0.355, "band_gap_eV": 0.0, "magnetic_order": "none"}, "structure": {"cell": {"a": 6.539}, "sites": [["Zr", "4a", 0, 0, 0], ["Ni", "4c", 0.25, 0.25, 0.25], ["Ni", "16e", 0.6239, 0.6239, 0.6239]], "relaxed_in": "LDA", "starting_structure": "a calculated one from the Materials Project", "before_relaxation": {"space_group": "F-43m", "cell": {"a": 6.648}, "sites": [["Zr", "4a", 0, 0, 0], ["Ni", "4c", 0.25, 0.25, 0.25], ["Ni", "16e", 0.6235, 0.6235, 0.6235]]}}, "notes_on_the_results": {"notes": ["Relaxed ZrNi₅: space group F-43m, 6 atoms in the primitive cell, 11.65 Å³ per atom, 9.14 g/cm³", "Neighbours: Zr has 16 Ni (12 at 2.71 and 4 at 2.83 Å). Ni1 has 12 Ni at 2.71 Å and 4 Zr at 2.83 Å. Ni2 has 9 Ni (3 at 2.29, 3 at 2.33 and 3 at 2.71 Å) and 3 Zr at 2.71 Å [icosahedron].", "Formation energy: −0.355 eV per atom, from ω-Zr (space group P6/mmm; LDA puts this form 15 meV per atom lower than hcp Zr) and ferromagnetic fcc Ni (space group Fm-3m).", "Magnetism: no moments. No lower state came from starting with parallel or opposed spins. The first, coarse run had moments, which died in the relaxation.", "Band gap (LDA): none, so it is a metal. The density of states at the Fermi level, averaged over about 0.1 eV, is 1.17 per eV per atom."]}, "run_times": {"this_calculation": ["LDA single point, 13 runs: from 4 s (6 atoms, 5×5×5 k-mesh, spin-polarised) to 20 s (12 atoms, 256 k-points, spin-polarised, light settings) on 4 vCPUs, summing to 2.0 min.", "LDA relaxation, 2 runs (6 atoms, 8×8×8 k-mesh, spin-polarised): 12 s (4 steps) and 14 s (5 steps) on 4 vCPUs (Intel Xeon).", "LDA single point with band energies (6 atoms, 9×9×9 k-mesh, bands at 108 k-points): 8 s on 4 vCPUs (Intel Xeon).", "Together these used 10 vCPU-minutes."]}}